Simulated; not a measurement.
{"formula": "La5Ni2Ga", "space_group": "I4/mcm", "property": "electric field gradients and quadrupole couplings", "method": {"name": "r²SCAN", "program": "our DFT code", "known_error": "In our tests on 74 crystals, 83 quadrupole couplings of various elements lay typically 10% from the measured ones, and within 25% four times in five, though small ones can be far off."}, "notes": ["The gradients are for atoms at rest. Vzz is the tensor's principal value of largest size. A coupling is the size of eQVzz/h, for the isotope's tabulated quadrupole moment Q (Stone, IAEA, INDC(NDS)-0833, 2021). A site's number counts its element's sites in the structure's order.", "The gradient at Ni is less sure than the known error says. In our repeats of gradients over 0.3 × 10²¹ V/m² that passed our other checks, our DFT code's and VASP's sizes differed by over a quarter at 17 of 48 sites of Ni and 12 of 44 of Ir, against 4% of all others."], "caution": "Some of these results are doubtful; see the notes after them.", "values": {"sites": {"La1": {"Vzz_1e21_V_per_m2": -5.67, "asymmetry": 0.0, "isotope": "139La", "quadrupole_coupling_size_MHz": 28.2, "highest_NQR_line_MHz": 6.05}, "La2": {"Vzz_1e21_V_per_m2": 7.45, "asymmetry": 0.89, "isotope": "139La", "quadrupole_coupling_size_MHz": 37.1, "highest_NQR_line_MHz": 7.28}, "Ni": {"Vzz_1e21_V_per_m2": -4.49, "asymmetry": 0.11, "isotope": "61Ni", "quadrupole_coupling_size_MHz": 17.6, "highest_NQR_line_MHz": 8.82}, "Ga": {"Vzz_1e21_V_per_m2": -1.76, "asymmetry": 0.0, "Vzz_axis": "along c (towards a neighbouring La)", "isotope": "69Ga", "quadrupole_coupling_size_MHz": 7.3, "highest_NQR_line_MHz": 3.65}}}, "structure": {"cell": {"a": 8.001, "c": 13.423}, "sites": [["La", "4c", 0, 0, 0], ["La", "16l", 0.1605, 0.6605, 0.1403], ["Ni", "8h", 0.3789, 0.8789, 0], ["Ga", "4a", 0, 0, 0.25]], "relaxed_in": "r²SCAN", "starting_structure": "a calculated one from the Alexandria database"}, "ground_state": {"method": "r²SCAN", "program": "our DFT code", "energy_above_hull_meV_per_atom": 19, "magnetic_order": "none"}, "notes_on_the_results": {"notes": ["By Löwdin's projections, Ga's p orbital along the axis of Vzz holds 0.83 electrons, and the two across it 0.79 each on average. These counts move charge from anions to cations, so they compare only between sites with like neighbours, and to about 0.03 electron. In our tests an imbalance of under 0.2 electron followed the gradient poorly.", "At La1, La2 and Ni, a coarser mesh of k-points may change the gradient by up to a quarter, or by 0.04 × 10²¹ V/m² where it is small.", "Where the asymmetry is near 1, Vzz's sign and axis say little."]}, "run_times": {"this_property": ["Our DFT code, r²SCAN single point with electric field gradients (16 atoms, 432 k-points): 19 s on 16 vCPUs (AMD EPYC).", "Our DFT code, r²SCAN single point with electric field gradients (16 atoms, 200 k-points): 40 s on 4 vCPUs (AMD EPYC).", "Our DFT code, r²SCAN single point (16 atoms, 200 k-points): 52 s on 4 vCPUs (AMD EPYC).", "Together these used 11 vCPU-minutes."]}}